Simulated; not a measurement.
{"formula": "CuPtF6", "space_group": "P-1", "property": "magnetic ordering temperature, exchange couplings and magnons", "method": {"name": "r²SCAN fit to collinear orders' energies, with a classical Monte Carlo", "program": "The DFT code and UppASD 6.0.2", "known_error": "On insulators in our tests, it came within a quarter of the measured ordering temperature for 8 of 17, and was mostly too high."}, "notes": ["These values belong to the calculated collinear order, which may well not be the real one, and another order would have others.", "The couplings are from the energies of collinear orders, with the relaxed crystal held. 19 runs were made, in cells of up to 32 atoms. The k-meshes have 54 to 108 points.", "The Curie–Weiss temperature is much rougher than an ordering temperature, and can have the wrong sign where couplings compete.", "With the same couplings, quantum spins S would have mean-field and Curie–Weiss temperatures (S + 1)/S times as large as these classical ones.", "An element's sites are numbered as they come in the structure.", "The values leave out spin–orbit coupling.", "The remaining notes are on the crystal's structure and ground state.", "r²SCAN can choose the wrong magnetic order, or give one to a crystal that really has none."], "caution": "Some of these results are doubtful; see the notes after them.", "structure": {"cell": {"a": 4.918, "b": 4.906, "c": 9.628, "alpha": 75.81, "beta": 75.64, "gamma": 60.55}, "sites": [["Cu", "1a", 0, 0, 0], ["Cu", "1h", 0.5, 0.5, 0.5], ["Pt", "2i", 0.2242, 0.282, 0.2501], ["F", "2i", 0.0481, 0.3482, 0.8755], ["F", "2i", 0.147, 0.7527, 0.6261], ["F", "2i", 0.2015, 0.5519, 0.3749], ["F", "2i", 0.2561, 0.0017, 0.1266], ["F", "2i", 0.411, 0.6934, 0.8706], ["F", "2i", 0.4924, 0.9183, 0.3714]], "relaxed_in": "r²SCAN", "starting_structure": "a measured one from the Crystallography Open Database"}, "values": {"curie_temperature_K": null}, "ground_state": {"method": "r²SCAN", "program": "dft", "energy_above_hull_meV_per_atom": 0, "magnetic_order": "ferromagnetic", "kind_of_order_is_decided_in_this_method": false}, "notes_on_the_results": {"notes": ["This fit gave KCuF₃ five times its measured temperature, so with spins on Cu none of the figures below is given as a value.", "They are fitted to E = −Σ J e·e over pairs of unit vectors, so a positive J favours parallel spins. There are 10 couplings, out to 7.3 Å, which take in those of longer bonds. The fit misses the energies by 0.00 meV per spin, where those energies span 3.0 meV per spin. The spins are Cu1 1.0 and Cu2 1.0 μB, by the orders' net moments.", "The chief couplings in meV, each with the first atom's number of such neighbours: Cu1–Cu1 +0.40 (2 at 4.91 Å), −0.08 (2 at 4.91 Å), +0.08 (2 at 4.95 Å); Cu2–Cu2 +0.28 (2 at 4.91 Å), +0.03 (2 at 4.91 Å), +0.13 (2 at 4.95 Å); Cu1–Cu2 +0.15 (4 at 5.42 Å), +0.06 (2 at 5.42 Å), +1.03 (2 at 7.27 Å).", "All of one atom's couplings add up to: Cu1 +3.56, Cu2 +3.64 meV.", "In the model this order is stable against every small turn, so no spiral, canting or other order lies lower.", "In a classical Monte Carlo (UppASD) it orders at 9.9 K, against 14 K in mean field. The Curie–Weiss temperature is +14 K.", "Magnons, by UppASD's linear spin-wave theory without anisotropy: their band is 12 meV wide, and the stiffness D of ħω = Dq² is 28 meV Å², the geometric mean of three principal values that run from 11 to 120. That is an exchange stiffness A of 0.12 pJ/m.", "The remaining notes are on the crystal's structure and ground state.", "The magnetic order is undecided, since the lowest states are too close to rank with confidence.", "Without a U, the gap in r²SCAN of a compound with moments on an open d shell can be several times too narrow."]}, "run_times": {"this_property": ["r²SCAN single point, 19 runs (spin-polarised): from 13 s (16 atoms, 108 k-points) to 2.7 min (32 atoms, 54 k-points) on 16 vCPUs, summing to 14 min.", "UppASD, classical Heisenberg Monte Carlo temperature scan with the model's ground state and spin waves (2 spins and 14 couplings per cell, supercells of some thousands of spins): 16 s on 16 vCPUs (Intel Xeon).", "Together these used 3.9 vCPU-hours."]}}